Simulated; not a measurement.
{"formula": "Eu2Mn5Al12", "space_group": "R-3m", "property": "Bader charges", "method": {"name": "r²SCAN, with Bader's analysis of the density", "program": "our DFT code", "known_error": "In our tests on over 100 crystals, our DFT code's and VASP's mean charges of an element differed by 0.01 e in the median, and by about 0.3 e at most, in perchlorates, where our DFT code's match a calculation with all the electrons."}, "notes": ["Sites are numbered by element in the order of the structure's list, and are given only where an element's atoms differ by 0.05 e or more.", "A range is over the atoms of one site, which the magnetic order or its distortion makes unlike.", "A Bader charge is not an oxidation state: in a salt it's usually smaller, and in an alloy it also counts how the atoms share the space.", "Our own script averages the atoms' charges, and gives any maximum of the density on a bond between two like atoms of a non-metal or metalloid to those atoms.", "Electrons between the atoms, as in an electride, count as an atom's unless the density has a maximum there.", "The remaining notes are on the crystal's structure and ground state.", "r²SCAN puts Eu's filled 4f levels too high, which narrows the gap of a compound of divalent Eu or closes it, and its volume can be 5% too small.", "r²SCAN can give a metal moments that are too large, or that the real one lacks, and can choose the wrong order."], "caution": "The crystal's structure or ground state is in some doubt; see the notes after the results.", "values": {"mean_charges_e": {"Eu": 1.18, "Mn": -0.78, "Al": 0.13}, "charges_of_unlike_sites_e": {"Mn1": {"from": -0.06, "to": 0.14}, "Mn2": -1.32, "Al1": 0.08, "Al2": {"from": 0.05, "to": 0.3}}, "mean_basin_volumes_Å3": {"Eu": 19.9, "Mn": 17.4, "Al": 16.1}}, "structure": {"cell": {"a": 9.122, "c": 13.348}, "sites": [["Eu", "6c", 0, 0, 0.3459], ["Mn", "6c", 0, 0, 0.0989], ["Mn", "9d", 0.5, 0, 0.5], ["Al", "18f", 0.285, 0, 0], ["Al", "18h", 0.1574, 0.8426, 0.1827]], "relaxed_in": "r²SCAN", "starting_structure": "a calculated one from the Materials Project"}, "ground_state": {"method": "r²SCAN", "program": "our DFT code", "energy_above_hull_meV_per_atom": 19, "magnetic_order": "ferrimagnetic", "kind_of_order_is_decided_in_this_method": false}, "notes_on_the_results": {"notes": ["The remaining notes are on the crystal's structure and ground state.", "The magnetic order is undecided, since the lowest states are too close to rank with confidence.", "In its magnetic order, a distortion shifts atoms by up to 0.08 Å, which is averaged out in the structure that is given."]}, "run_times": {"this_property": ["Our DFT code, r²SCAN single point with Bader charges (19 atoms, 400 k-points, spin-polarised): 1.8 min on 16 vCPUs (AMD EPYC)."]}}